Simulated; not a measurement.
{"series": "SiClN(C(CH3)(NCH3))(CH3)*, on the clean faces of conductors", "what_changes": "the face", "about": "These values are gathered from the members' own records, and the series may have further members that aren't given here. A pair of members is compared in the methods that have both. The methods disagree on it if two put it in opposite orders, each by more than any stated margin, and it's otherwise too close to tell if one is within that margin. Signs are counted likewise. A percentage is null where the mean size is within the margin. Agreement between methods doesn't show that they're right.", "quantities": [{"quantity": "the energy of 4 CH4(g) + 2 NH3(g) + SiH4(g) + HCl(g) → SiClN(C(CH3)(NCH3))(CH3)* + 9 H2(g), in eV", "methods_and_checks": ["Plane-wave PAW DFT. rev-vdW-DF2 made the structures and vibrations, from starts that learned potentials proposed, and r²SCAN+rVV10, optB88-vdW and RPBE are single points on those structures. optB88-vdW is close kin to rev-vdW-DF2, so their agreement shows little, and RPBE has no dispersion, so it binds large fragments too weakly. A star marks what is adsorbed. Each fragment is alone in its cell on a clean face, where a film that grows is crowded and rough. Energies are electronic, with no zero-point energy unless they say so. Against 9 binding energies of H, O and small molecules on Ru, Rh and Ir, derived from measurements, the mean absolute error was 0.33 eV (29% of the mean size) in rev-vdW-DF2, 0.49 (43%) in r²SCAN+rVV10, 0.33 (29%) in optB88-vdW and 0.29 (25%) in RPBE. In rev-vdW-DF2, all of them were too strong. RPBE's error is mostly that of NH₃ and two alkanes, which it binds too weakly or not at all. In rev-vdW-DF2, 7 differences between them of over 0.2 eV (0.61 on average) were 25% off, and 100% had the right sign. So rev-vdW-DF2 missed our pass mark (0.2 eV and 25%, with differences under 50% off and 85% right in sign). Trends between faces are barely tested. No measured case had a halogen, a precursor or a large ligand, or was on Mo or a compound."], "members": [{"member": "CoSi(100)", "rev-vdW-DF2": 1.22, "r²SCAN+rVV10": 1.54, "optB88-vdW": 1.21, "RPBE": 3.95}, {"member": "CoSi₂(110)", "rev-vdW-DF2": 1.46, "r²SCAN+rVV10": 1.82, "optB88-vdW": 1.31, "RPBE": 4.21}, {"member": "CoSi₂(111)", "rev-vdW-DF2": 1.33, "r²SCAN+rVV10": 1.59, "optB88-vdW": 1.26, "RPBE": 3.81}, {"member": "CsCl-type RuSi(110)", "rev-vdW-DF2": 1.3, "r²SCAN+rVV10": 1.84, "optB88-vdW": 1.13, "RPBE": 3.8}, {"member": "IrSi(011)", "rev-vdW-DF2": 0.05, "r²SCAN+rVV10": 0.23, "optB88-vdW": -0.01, "RPBE": 2.59}, {"member": "MnP-type RhSi(011)", "rev-vdW-DF2": 0.58, "r²SCAN+rVV10": 0.93, "optB88-vdW": 0.49, "RPBE": 3.13}, {"member": "NiSi(010)", "note": "In DFT 1 of its 5 starts didn't stay whole, and the lowest of those became Me-amd* + SiCl*, so this minimum may be a high and short-lived one, whose energy is no guide to how strongly the face binds it.", "rev-vdW-DF2": 0.92, "r²SCAN+rVV10": 1.12, "optB88-vdW": 0.83, "RPBE": 3.76}, {"member": "NiSi(111)", "note": "In DFT 1 of its 5 starts didn't stay whole, and the lowest of those became Me-amd* + SiCl*, so this minimum may be a high and short-lived one, whose energy is no guide to how strongly the face binds it.", "rev-vdW-DF2": 1.28, "r²SCAN+rVV10": 1.64, "optB88-vdW": 1.2, "RPBE": 4.18}, {"member": "NiSi₂(111)", "rev-vdW-DF2": 2.01, "r²SCAN+rVV10": 2.42, "optB88-vdW": 1.89, "RPBE": 4.52}, {"member": "ScSi(010)", "note": "In DFT 1 of its 5 starts didn't stay whole, and the lowest of those became SiN(C(CH3)(NCH3))(CH3)* + Cl*, so this minimum may be a high and short-lived one, whose energy is no guide to how strongly the face binds it.", "rev-vdW-DF2": 1.02, "r²SCAN+rVV10": 1.65, "optB88-vdW": 0.77, "RPBE": 3.7}, {"member": "δ-Ni₂Si(100)", "rev-vdW-DF2": 0.87, "r²SCAN+rVV10": 1.15, "optB88-vdW": 0.85, "RPBE": 3.36}], "agreement": {"margin": 0.05, "all methods but RPBE": {"on_each_member's_sign": {"agree": 10, "disagree": 0, "too_close_to_tell": 1}, "on_each_pair's_order": {"agree": 41, "disagree": 7, "too_close_to_tell": 7}}, "all methods": {"on_each_member's_sign": {"agree": 10, "disagree": 0, "too_close_to_tell": 1}, "on_each_pair's_order": {"agree": 38, "disagree": 9, "too_close_to_tell": 8}}, "r²SCAN+rVV10 against rev-vdW-DF2": {"on_each_member's_sign": {"agree": 10, "disagree": 0, "too_close_to_tell": 1}, "on_each_pair's_order": {"agree": 46, "disagree": 2, "too_close_to_tell": 7}, "mean_difference": 0.354, "mean_absolute_difference_as_percent_of_the_mean_size": 32.3, "mean_absolute_difference_in_changes_between_members_as_percent_of_their_mean_size": 27.1}, "optB88-vdW against rev-vdW-DF2": {"on_each_member's_sign": {"agree": 10, "disagree": 0, "too_close_to_tell": 1}, "on_each_pair's_order": {"agree": 45, "disagree": 3, "too_close_to_tell": 7}, "mean_difference": -0.101, "mean_absolute_difference_as_percent_of_the_mean_size": 9.2, "mean_absolute_difference_in_changes_between_members_as_percent_of_their_mean_size": 13.9}, "RPBE against rev-vdW-DF2": {"on_each_member's_sign": {"agree": 10, "disagree": 0, "too_close_to_tell": 1}, "on_each_pair's_order": {"agree": 45, "disagree": 3, "too_close_to_tell": 7}, "mean_difference": 2.63, "mean_absolute_difference_as_percent_of_the_mean_size": 240.6, "mean_absolute_difference_in_changes_between_members_as_percent_of_their_mean_size": 30.7}}}]}